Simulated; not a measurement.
{"material": "HfO2 with Ba on 3.12% of the cation sites and compensating vacancies on 1.56% of the O sites, as a (001) film at -1% biaxial strain", "series": ["Fluorite oxides with 1 Ba on cation sites and 1 anion vacancy, in a cell of 32 formula units, as a (001) film at -1% strain: the host changes", "HfO2 with 1 X on cation sites and 1 anion vacancy, in a cell of 32 formula units, as a (001) film at -1% strain: the element X changes", "HfO2 with 1 Ba on cation sites and 1 anion vacancy, in a cell of 32 formula units, as a (001) film: the strain changes"], "method": "Plane-wave PAW DFT in our DFT code, with static nuclei, in a neutral periodic cell of 32 formula units, Hf31BaO63. Structures were searched with the learned potential PET-MAD, which also proposed the steps, and relaxed on r²SCAN+rVV10's forces at the k-point (¼, ¼, ¼). Values in r²SCAN, PBEsol and LDA are each relaxed again in that functional, on its own lattice, and HSE06's are single points on the r²SCAN+rVV10 structures. Energies, gaps and charges are taken on four k-points that include Γ, after a search for lower electronic states, which also tries spin in the main method, and in the others if the gap is narrow. A gap is between the last filled and the first empty level there, a defect's included. The smooth cutoff is centred at 570 eV, or 510 eV in HSE06. The film is a bulk cell with no surfaces, whose plane is held at this strain from the same composition's stress-free polar phase (positive is tensile). It can stretch and shear out of that plane. The polar phase's long axis is a, its polar and spacer layers alternate along b, and its polar axis is c. Space groups are those of the pure oxides. Each phase was tested for a plateau by relaxing its atoms further, towards 0.001 eV/Å, and then its cell if they moved, and any fall of over 0.5 meV per formula unit was kept. The cations are in one fixed quasi-random arrangement. Coordinations are Hoppe's effective ones, with their weighted bond lengths. PET-MAD tried each compensating vacancy or guest anion on each site in turn, separately in each stress-free phase. The search for the tetragonal phase leans against forms in which Hf and Zr lose their eighth bond, and of two searches for a sevenfold phase, one that keeps it whole is preferred to one that half collapses. Each rival phase is clamped to the same plane, in the lowest of the orientations that fit it best. The polar phase has the film's named orientation, and is listed again in its own lowest one, which is the fair match for its rivals. Lattices are in the first one's axes. The orientations that are tried follow the pure phase's shape and symmetry, so with dopants or vacancies an untried one can lie lower. The other methods keep the main one's orientations, which needn't be their lowest, as the functionals differ in how far they favour a denser one. A phase that wasn't found may last in an orientation that fits less well. Two cells' levels are lined up by the mean electrostatic potential at their O atoms. There is no vibrational, surface or interface energy.", "known_errors": ["The checks against measurements give mean differences, for r²SCAN+rVV10 unless another method is named. Our marks were set beforehand. A value's is in brackets, and changes between compositions or stresses have to be within 50% of their size, with 80% going the right way.", "The polar phase's lattice constants, against measured ones of HfO2 with Ce, Y or Zr and of ZrO2: 0.6% off on 16 values (mark 1%). This met our marks.", "The HSE06 gap, against a film of Hf0.5Zr0.5O2: 6% too high on 1 value (mark 10%). This met our marks.", "The tetragonal phase's energy over the monoclinic's at 0 K, against the heats of that change in hot HfO2 and ZrO2: 28% too high on 2 values (mark 30%); the change is 98% off. This missed our marks.", "Whether the dopants with which one lab found a high remanent polarisation (Y, La, Sr, Ba, Nd, Sm and Er) favour polar over monoclinic HfO2, at 6.25%, more than those with a low one (Al, Ga, In, Mg, Co and Ni): 42 of 42 pairs go the right way. This met our marks. The order within either group wasn't tested.", "Which way HfO2's phases move with more Y, Sr, Ba, Mg or Ce, against experiment: 5 of 6 go the right way. This met our marks. The wrong one is Mg's.", "Other dopants weren't checked, nor the effects of vacancies or strain.", "VASP's r²SCAN+rVV10 differs by 6% on 23 energies (of 36 meV per formula unit on average).", "In undoped crystals, on 33 energies (of 47 meV per formula unit on average), the differences from the RPA are 6% for r²SCAN+rVV10, 33% for r²SCAN, 13% for PBEsol, 35% for LDA and 50% for HSE06.", "A doped cell's stress-free phases are searched twice, the second time harder. So a lower form may remain.", "Another quasi-random arrangement of the dopants changed 84 energies between phases by 24% on average, and 28 meV per formula unit at most."], "doubts": ["Some of these results are doubtful; see the notes after them."], "energy_over_the_polar_phase_meV_per_formula_unit": {"monoclinic (P2₁/c)": {"r²SCAN+rVV10": -21.8, "r²SCAN": -36.1, "PBEsol": -35.9, "LDA": -25.3, "HSE06": -40.2, "methods_agree_on_the_sign": "yes"}, "antipolar orthorhombic (Pbca)": {"r²SCAN+rVV10": -24.9, "r²SCAN": -22.6, "PBEsol": -21.7, "LDA": -22.6, "HSE06": -22.7, "methods_agree_on_the_sign": "yes"}, "tetragonal (P4₂/nmc)": {"r²SCAN+rVV10": 70.5, "r²SCAN": 71.7, "PBEsol": 61.4, "LDA": 55.8, "HSE06": 61.5, "methods_agree_on_the_sign": "yes"}, "non-polar orthorhombic (Pbcn)": {"r²SCAN+rVV10": 64.7, "r²SCAN": 23.1, "PBEsol": 61.0, "HSE06": -5.3, "methods_agree_on_the_sign": "no among these, but there is no value in LDA"}, "best-oriented polar": {"r²SCAN+rVV10": 0.0, "r²SCAN": 0.0, "PBEsol": 0.0, "LDA": 0.0, "HSE06": 0.0, "methods_agree_on_the_sign": "too close to tell"}}, "lowest_of_these": {"r²SCAN+rVV10": "antipolar", "r²SCAN": "monoclinic", "PBEsol": "monoclinic", "LDA": "monoclinic", "HSE06": "monoclinic"}, "changes": {"from": "HfO2 with Ba on 3.12% of the cation sites and compensating vacancies on 1.56% of the O sites, as a (001) film at 0% biaxial strain", "the monoclinic (P2₁/c) phase's energy over that of the polar phase in the film's named orientation, in meV per formula unit": {"r²SCAN+rVV10": 2.5, "r²SCAN": 1.7, "PBEsol": 2.9, "LDA": 3.6, "HSE06": 2.0, "methods_agree_on_the_sign": "too close to tell"}, "the antipolar orthorhombic (Pbca) phase's energy over that of the polar phase in the film's named orientation, in meV per formula unit": {"r²SCAN+rVV10": -5.9, "r²SCAN": -6.2, "PBEsol": -5.5, "LDA": -5.6, "HSE06": -6.0, "methods_agree_on_the_sign": "yes"}, "the tetragonal (P4₂/nmc) phase's energy over that of the polar phase in the film's named orientation, in meV per formula unit": {"r²SCAN+rVV10": -6.6, "r²SCAN": -4.5, "PBEsol": -6.8, "LDA": -10.3, "HSE06": -7.3, "methods_agree_on_the_sign": "yes", "note": "In the other case the tetragonal cell has lost many of its eighth bonds."}, "the non-polar orthorhombic (Pbcn) phase's energy over that of the polar phase in the film's named orientation, in meV per formula unit": {"r²SCAN+rVV10": -21.1, "r²SCAN": -21.7, "PBEsol": -19.7, "HSE06": -21.5, "methods_agree_on_the_sign": "yes among these, but there is no value in LDA", "note": "The other case's record lists a doubt on this."}, "the best-oriented polar phase's energy over that of the polar phase in the film's named orientation, in meV per formula unit": {"r²SCAN+rVV10": 0.0, "r²SCAN": 0.0, "PBEsol": 0.0, "LDA": 0.0, "HSE06": 0.0, "methods_agree_on_the_sign": "too close to tell"}, "the polar phase's gap, in eV": {"r²SCAN+rVV10": 0.05, "r²SCAN": 0.04, "PBEsol": 0.04, "LDA": 0.03, "HSE06": 0.05, "methods_agree_on_the_sign": "too close to tell"}, "the polar phase's last filled and first empty levels, in eV": {"HSE06": [0.05, 0.09]}}, "phases": {"polar orthorhombic (Pca2₁)": {"search": "PET-MAD relaxed 17 starts, of which 17 kept this phase, and r²SCAN+rVV10 refined 1.", "r²SCAN+rVV10": {"a_b_c_A": [5.2, 4.969, 5.103], "angles_deg": [90.1, 90.2, 90.0], "volume_per_cation_site_A3": 32.97, "by_element": {"Ba": {"coordination": 6.9, "bond_A": 2.581, "bader_charge_e": 1.52}, "Hf": {"coordination": 6.7, "bond_A": 2.121, "bader_charge_e": 2.72}, "O": {"coordination": 3.3, "bond_A": 2.121, "bader_charge_e": -1.36}}, "mean_anion_shifts_from_fluorite_A": {"tetragonal_along_a": 0.344, "polar_along_c": 0.298, "antipolar_along_c": 0.299}, "mean_stress_in_the_plane_GPa": -4.7, "rms_shift_from_the_pure_phase_A": 0.13}, "r²SCAN": {"a_b_c_A": [5.216, 4.983, 5.119], "angles_deg": [90.1, 90.2, 90.0]}, "PBEsol": {"a_b_c_A": [5.196, 4.97, 5.102], "angles_deg": [90.1, 90.2, 90.0]}, "LDA": {"a_b_c_A": [5.15, 4.929, 5.058], "angles_deg": [90.1, 90.2, 90.0]}, "gap_eV": {"r²SCAN+rVV10": 4.55, "r²SCAN": 4.56, "PBEsol": 3.97, "LDA": 3.95, "HSE06": 5.63}, "lowest_sites_found": [{"what": "anion vacancy", "bonded_sites": ["Ba", "Hf", "Hf"], "nearest_dopant_A": 2.0}]}, "monoclinic (P2₁/c)": {"search": "PET-MAD relaxed 18 starts, of which 18 kept this phase, and r²SCAN+rVV10 refined 2.", "r²SCAN+rVV10": {"a_b_c_A": [5.2, 4.969, 5.294], "angles_deg": [98.1, 90.1, 90.0], "volume_per_cation_site_A3": 33.86, "by_element": {"Ba": {"coordination": 5.8, "bond_A": 2.536, "bader_charge_e": 1.53}, "Hf": {"coordination": 6.6, "bond_A": 2.115, "bader_charge_e": 2.71}, "O": {"coordination": 3.3, "bond_A": 2.115, "bader_charge_e": -1.36}}, "mean_stress_in_the_plane_GPa": -5.0}, "r²SCAN": {"a_b_c_A": [5.216, 4.983, 5.327], "angles_deg": [98.3, 90.1, 90.0]}, "PBEsol": {"a_b_c_A": [5.196, 4.97, 5.31], "angles_deg": [98.4, 90.1, 90.0]}, "LDA": {"a_b_c_A": [5.15, 4.929, 5.255], "angles_deg": [98.4, 90.1, 90.0]}, "gap_eV": {"r²SCAN+rVV10": 4.62, "r²SCAN": 4.61, "PBEsol": 4.0, "LDA": 3.97, "HSE06": 5.73}, "last_filled_and_first_empty_levels'_shifts_from_the_polar_phase_eV": {"HSE06": [-0.05, 0.04]}, "lowest_sites_found": [{"what": "anion vacancy", "bonded_sites": ["Ba", "Hf", "Hf"], "nearest_dopant_A": 2.0}]}, "antipolar orthorhombic (Pbca)": {"search": "PET-MAD relaxed 19 starts, of which 19 kept this phase, and r²SCAN+rVV10 refined 3.", "r²SCAN+rVV10": {"a_b_c_A": [5.2, 4.969, 5.103], "angles_deg": [89.7, 89.9, 90.0], "volume_per_cation_site_A3": 32.96, "by_element": {"Ba": {"coordination": 7.1, "bond_A": 2.6, "bader_charge_e": 1.53}, "Hf": {"coordination": 6.7, "bond_A": 2.124, "bader_charge_e": 2.72}, "O": {"coordination": 3.3, "bond_A": 2.123, "bader_charge_e": -1.36}}, "mean_stress_in_the_plane_GPa": -3.2}, "r²SCAN": {"a_b_c_A": [5.216, 4.983, 5.119], "angles_deg": [89.7, 89.9, 90.0]}, "PBEsol": {"a_b_c_A": [5.196, 4.97, 5.102], "angles_deg": [89.7, 89.9, 90.0]}, "LDA": {"a_b_c_A": [5.15, 4.929, 5.056], "angles_deg": [89.7, 89.8, 90.0]}, "gap_eV": {"r²SCAN+rVV10": 4.68, "r²SCAN": 4.71, "PBEsol": 4.11, "LDA": 4.06, "HSE06": 5.82}, "last_filled_and_first_empty_levels'_shifts_from_the_polar_phase_eV": {"HSE06": [-0.11, 0.08]}, "lowest_sites_found": [{"what": "anion vacancy", "bonded_sites": ["Ba", "Hf", "Hf"], "nearest_dopant_A": 2.0}]}, "tetragonal (P4₂/nmc)": {"search": "PET-MAD relaxed 19 starts, of which 19 kept this phase, and r²SCAN+rVV10 refined 2.", "r²SCAN+rVV10": {"a_b_c_A": [5.2, 4.969, 5.132], "angles_deg": [91.3, 89.2, 90.0], "volume_per_cation_site_A3": 33.14, "by_element": {"Ba": {"coordination": 8.4, "bond_A": 2.619, "bader_charge_e": 1.54}, "Hf": {"coordination": 6.7, "bond_A": 2.131, "bader_charge_e": 2.73}, "O": {"coordination": 3.3, "bond_A": 2.136, "bader_charge_e": -1.37}}, "mean_stress_in_the_plane_GPa": -2.3, "rms_shift_from_the_pure_phase_A": 0.35, "share_of_Hf_and_Zr_with_eight_bonds_of_those_that_vacancies_allow": 0.55}, "r²SCAN": {"a_b_c_A": [5.216, 4.983, 5.145], "angles_deg": [91.3, 89.2, 90.0]}, "PBEsol": {"a_b_c_A": [5.196, 4.97, 5.128], "angles_deg": [91.4, 89.2, 90.0]}, "LDA": {"a_b_c_A": [5.15, 4.929, 5.083], "angles_deg": [91.4, 89.2, 90.0]}, "gap_eV": {"r²SCAN+rVV10": 4.71, "r²SCAN": 4.74, "PBEsol": 4.15, "LDA": 4.11, "HSE06": 5.88}, "last_filled_and_first_empty_levels'_shifts_from_the_polar_phase_eV": {"HSE06": [-0.03, 0.23]}, "lowest_sites_found": [{"what": "anion vacancy", "bonded_sites": ["Ba", "Hf", "Hf", "Hf"], "nearest_dopant_A": 2.4}]}, "non-polar orthorhombic (Pbcn)": {"search": "PET-MAD relaxed 17 starts, of which 17 kept this phase, and r²SCAN+rVV10 refined 1.", "r²SCAN+rVV10": {"a_b_c_A": [5.2, 4.969, 5.658], "volume_per_cation_site_A3": 36.55, "by_element": {"Ba": {"coordination": 6.1, "bond_A": 2.586, "bader_charge_e": 1.55}, "Hf": {"coordination": 5.7, "bond_A": 2.08, "bader_charge_e": 2.73}, "O": {"coordination": 2.8, "bond_A": 2.081, "bader_charge_e": -1.37}}, "mean_stress_in_the_plane_GPa": 0.7}, "r²SCAN": {"a_b_c_A": [5.216, 4.983, 5.699], "angles_deg": [90.0, 90.2, 90.0]}, "PBEsol": {"a_b_c_A": [5.196, 4.97, 5.666]}, "gap_eV": {"r²SCAN+rVV10": 4.58, "r²SCAN": 4.52, "PBEsol": 4.02, "HSE06": 5.64}, "last_filled_and_first_empty_levels'_shifts_from_the_polar_phase_eV": {"HSE06": [-0.31, -0.3]}, "lowest_sites_found": [{"what": "anion vacancy", "bonded_sites": ["Ba", "Hf", "Hf"], "nearest_dopant_A": 2.0}]}, "best-oriented polar": {"search": "PET-MAD relaxed 19 starts, of which 19 kept this phase, and r²SCAN+rVV10 refined 3.", "r²SCAN+rVV10": {"a_b_c_A": [5.2, 4.969, 5.103], "angles_deg": [90.1, 90.2, 90.0], "volume_per_cation_site_A3": 32.97, "by_element": {"Ba": {"coordination": 6.9, "bond_A": 2.581, "bader_charge_e": 1.52}, "Hf": {"coordination": 6.7, "bond_A": 2.121, "bader_charge_e": 2.72}, "O": {"coordination": 3.3, "bond_A": 2.121, "bader_charge_e": -1.36}}, "mean_stress_in_the_plane_GPa": -4.7}, "r²SCAN": {"a_b_c_A": [5.216, 4.983, 5.119], "angles_deg": [90.1, 90.2, 90.0]}, "PBEsol": {"a_b_c_A": [5.196, 4.97, 5.102], "angles_deg": [90.1, 90.2, 90.0]}, "LDA": {"a_b_c_A": [5.15, 4.929, 5.058], "angles_deg": [90.1, 90.2, 90.0]}, "gap_eV": {"r²SCAN+rVV10": 4.55, "r²SCAN": 4.56, "PBEsol": 3.97, "LDA": 3.95, "HSE06": 5.63}, "last_filled_and_first_empty_levels'_shifts_from_the_polar_phase_eV": {"HSE06": [0.0, 0.0]}}}, "r²SCAN+rVV10_structure_of_the_polar_phase": {"cell_A": [[10.401, 0.0, 0.0], [0.0, 9.938, 0.0], [-0.032, -0.019, 10.206]], "fractional_positions": {"Ba": "0.9923 0.9632 0.9900", "Hf": "0.0204 0.0113 0.4972; 0.9868 0.2396 0.2449; 0.9860 0.2429 0.7498; 0.0172 0.5183 0.0020; 0.0193 0.5053 0.4976; 0.9836 0.7395 0.2611; 0.9897 0.7339 0.7296; 0.2331 0.0136 0.2524; 0.2362 0.0130 0.7497; 0.2611 0.2382 0.9986; 0.2678 0.2415 0.4995; 0.2341 0.5120 0.2491; 0.2354 0.5091 0.7523; 0.2738 0.7439 0.0003; 0.2723 0.7442 0.5021; 0.5180 0.0138 0.0001; 0.5194 0.0132 0.4993; 0.4822 0.2426 0.2491; 0.4843 0.2422 0.7501; 0.5116 0.5061 0.0015; 0.5180 0.5098 0.5022; 0.4823 0.7438 0.2533; 0.4863 0.7433 0.7508; 0.7353 0.0161 0.2477; 0.7355 0.0150 0.7454; 0.7670 0.2457 0.0005; 0.7708 0.2421 0.4986; 0.7334 0.5074 0.2543; 0.7358 0.5095 0.7543; 0.7465 0.7362 0.0128; 0.7646 0.7436 0.5039", "O": "0.1342 0.1485 0.1284; 0.1217 0.1517 0.3756; 0.1316 0.1478 0.6212; 0.1275 0.1600 0.8665; 0.0658 0.4182 0.1802; 0.1870 0.4128 0.4304; 0.0679 0.4155 0.6804; 0.1859 0.4208 0.9362; 0.1296 0.6590 0.1247; 0.1214 0.6465 0.3769; 0.1360 0.6461 0.6220; 0.1143 0.6573 0.8735; 0.0655 0.9147 0.2298; 0.1943 0.9197 0.4500; 0.0636 0.9155 0.6944; 0.2104 0.9100 0.9244; 0.3830 0.1052 0.1225; 0.3715 0.1056 0.3747; 0.3845 0.1067 0.6240; 0.3727 0.1048 0.8737; 0.3163 0.3414 0.1833; 0.4368 0.3399 0.4334; 0.3172 0.3416 0.6816; 0.4326 0.3393 0.9305; 0.3816 0.6045 0.1273; 0.3701 0.6054 0.3760; 0.3848 0.6049 0.6265; 0.3684 0.6067 0.8753; 0.3184 0.8423 0.1831; 0.4390 0.8411 0.4320; 0.3207 0.8396 0.6828; 0.4517 0.8354 0.9367; 0.6289 0.1503 0.1234; 0.6212 0.1482 0.3728; 0.6330 0.1509 0.6228; 0.6165 0.1460 0.8745; 0.5662 0.4111 0.1818; 0.6851 0.4122 0.4325; 0.5692 0.4149 0.6859; 0.6849 0.4180 0.9342; 0.6257 0.6435 0.1323; 0.6183 0.6487 0.3795; 0.6354 0.6475 0.6305; 0.6154 0.6443 0.8793; 0.5730 0.9090 0.1778; 0.6887 0.9143 0.4316; 0.5688 0.9135 0.6808; 0.7084 0.9160 0.9328; 0.8715 0.1162 0.1290; 0.8733 0.1028 0.3743; 0.8841 0.1050 0.6214; 0.8576 0.1275 0.8631; 0.8194 0.3466 0.1804; 0.9360 0.3395 0.4274; 0.8172 0.3441 0.6752; 0.9297 0.3584 0.9228; 0.8767 0.6076 0.1251; 0.8672 0.6054 0.3774; 0.8821 0.5992 0.6241; 0.8713 0.6462 0.8795; 0.8236 0.8450 0.1756; 0.9393 0.8308 0.4502; 0.8198 0.8410 0.6870"}}, "notes_on_the_results": {"doubts": ["The cell that is listed as tetragonal is so only on average. It has distorted with the cell's own period, and only 55% of the Hf and Zr that could have eight bonds keep them. An undistorted tetragonal phase would lie higher.", "In LDA, the Pbcn phase relaxed to a structure nearer to the polar phase. It ended 0.13 Å rms from the pure polar phase, with 0 atoms over 0.7 Å from its sites, and 8% of the way to the antipolar phase."]}, "run_times": ["one phase's search with PET-MAD, and its r²SCAN+rVV10 relaxations in our DFT code, 5 runs (95 atoms): 402 to 1,576 s each on 4 vCPUs (AMD EPYC).", "one phase's search with PET-MAD, and its r²SCAN+rVV10 relaxations in our DFT code, 5 runs (95 atoms): 531 to 2,092 s each on 8 vCPUs (AMD EPYC).", "tighter r²SCAN+rVV10 relaxations of the phases in our DFT code, 7 runs (95 atoms): 55 to 125 s each on 8 vCPUs (AMD EPYC, Intel Xeon).", "one phase's r²SCAN+rVV10 relaxations in our DFT code as a clamped film, with starts and steps from PET-MAD, 6 runs (95 atoms): 152 to 461 s each on 8 vCPUs (AMD EPYC, Intel Xeon).", "r²SCAN+rVV10 single points in our DFT code, with a search for lower electronic states and Bader charges (95 atoms): 3,405 s on 8 vCPUs (Intel Xeon).", "the phases, bands and saddle relaxed again in r²SCAN, in our DFT code, with steps from PET-MAD (95 atoms): 2,835 s on 8 vCPUs (Intel Xeon).", "tighter r²SCAN relaxations of the phases in our DFT code (95 atoms): 556 s on 8 vCPUs (Intel Xeon).", "r²SCAN single points in our DFT code, with a search for lower electronic states (95 atoms): 1,444 s on 8 vCPUs (Intel Xeon).", "the phases, bands and saddle relaxed again in PBEsol, in our DFT code, with steps from PET-MAD (95 atoms): 1,611 s on 8 vCPUs (Intel Xeon).", "tighter PBEsol relaxations of the phases in our DFT code (95 atoms): 335 s on 8 vCPUs (Intel Xeon).", "PBEsol single points in our DFT code, with a search for lower electronic states (95 atoms): 354 s on 8 vCPUs (Intel Xeon).", "the phases, bands and saddle relaxed again in LDA, in our DFT code, with steps from PET-MAD (95 atoms): 3,009 s on 8 vCPUs (Intel Xeon).", "tighter LDA relaxations of the phases in our DFT code (95 atoms): 195 s on 8 vCPUs (AMD EPYC).", "LDA single points in our DFT code, with a search for lower electronic states (95 atoms): 193 s on 8 vCPUs (AMD EPYC).", "HSE06 single points in our DFT code, with a search for lower electronic states (95 atoms): 3,428 s on 16 vCPUs (AMD EPYC)."]}